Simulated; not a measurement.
{"series": "exchange with a surface group, as the crystal changes (reaction: N₂H₄(g) + H* → N₂H₃* + H₂(g); face: (11-20); cover of the other sites: none; other atom's group: H)", "what_changes": "the crystal", "about": "These values are gathered from the members' own records, and the series may have further members that aren't given here. A pair of members is compared in the methods that have both. The methods disagree on it if two put it in opposite orders, each by more than any stated margin, and it's otherwise too close to tell if one is within that margin. Signs are counted likewise. A percentage is null where the mean size is within the margin. Agreement between methods doesn't show that they're right.", "quantities": [{"quantity": "the barrier from the lowest earlier minimum on the surface to the saddle, in eV", "methods_and_checks": ["Plane-wave PAW DFT on slabs in VASP 6.6.1, with no zero-point terms. A learned potential proposed the structures, r²SCAN+rVV10 converged them, and any other method is a single point on those. This sort of step hasn't been checked against measurements. Where 17 of our saddles' energies from the gas were set against experiments, mostly for small molecules on silicon and metals, r²SCAN+rVV10 was off by 0.38 eV on average (70% of their mean size), and too low in 16. On the same structures the error was 0.30 eV (55%) in rev-vdW-DF2, 0.28 eV (51%) in RPBE. These checks, and any counts of repeated searches, are from calculations in our DFT code, another code. On our DFT code's structures for 81 cases, VASP's barriers and energies differed from that code's by a mean 0.016 eV in r²SCAN+rVV10 (1.4% of their mean size), by 0.009 eV or less in HSE06-D3(BJ) and RPBE (under 1%), and by 0.031 eV in rev-vdW-DF2 (3%). In the 38 quickest of 64 cases that were repeated whole, r²SCAN+rVV10's values differed by a median 0.013 eV (1%). But three of those searches ended with another path or site, and had values up to fourfold, or 1.5 eV, apart. RPBE has no dispersion term, so can put a state that dispersion binds, as it does a large adsorbed molecule, far too high. The methods' agreement is therefore also counted without it."], "members": [{"member": "AlN, at a surface Al atom", "note": "Its own record lists a doubt. It counts from the gas bound at another site.", "r²SCAN+rVV10": 1.4, "HSE06-D3(BJ)": 1.46, "rev-vdW-DF2": 1.35, "RPBE": 1.16}, {"member": "GaN, at a surface Ga atom", "r²SCAN+rVV10": 1.7, "HSE06-D3(BJ)": 1.79, "rev-vdW-DF2": 1.59, "RPBE": 1.6}], "agreement": {"margin": 0.03, "all methods but RPBE": {"on_each_member's_sign": {"agree": 2, "disagree": 0}, "on_each_pair's_order": {"agree": 1, "disagree": 0}}, "all methods": {"on_each_member's_sign": {"agree": 2, "disagree": 0}, "on_each_pair's_order": {"agree": 1, "disagree": 0}}, "HSE06-D3(BJ) against r²SCAN+rVV10": {"on_each_member's_sign": {"agree": 2, "disagree": 0}, "on_each_pair's_order": {"agree": 1, "disagree": 0}, "mean_difference": 0.075, "mean_absolute_difference_as_percent_of_the_mean_size": 4.8, "mean_absolute_difference_in_changes_between_members_as_percent_of_their_mean_size": 10.0}, "rev-vdW-DF2 against r²SCAN+rVV10": {"on_each_member's_sign": {"agree": 2, "disagree": 0}, "on_each_pair's_order": {"agree": 1, "disagree": 0}, "mean_difference": -0.08, "mean_absolute_difference_as_percent_of_the_mean_size": 5.2, "mean_absolute_difference_in_changes_between_members_as_percent_of_their_mean_size": 20.0}, "RPBE against r²SCAN+rVV10": {"on_each_member's_sign": {"agree": 2, "disagree": 0}, "on_each_pair's_order": {"agree": 1, "disagree": 0}, "mean_difference": -0.17, "mean_absolute_difference_as_percent_of_the_mean_size": 11.0, "mean_absolute_difference_in_changes_between_members_as_percent_of_their_mean_size": 46.7}}}, {"quantity": "the largest rise on the whole way from the reactants to the products, any desorption included, in eV", "methods_and_checks": ["Plane-wave PAW DFT on slabs in VASP 6.6.1, with no zero-point terms. A learned potential proposed the structures, r²SCAN+rVV10 converged them, and any other method is a single point on those. This sort of step hasn't been checked against measurements. Where 17 of our saddles' energies from the gas were set against experiments, mostly for small molecules on silicon and metals, r²SCAN+rVV10 was off by 0.38 eV on average (70% of their mean size), and too low in 16. On the same structures the error was 0.30 eV (55%) in rev-vdW-DF2, 0.28 eV (51%) in RPBE. These checks, and any counts of repeated searches, are from calculations in our DFT code, another code. On our DFT code's structures for 81 cases, VASP's barriers and energies differed from that code's by a mean 0.016 eV in r²SCAN+rVV10 (1.4% of their mean size), by 0.009 eV or less in HSE06-D3(BJ) and RPBE (under 1%), and by 0.031 eV in rev-vdW-DF2 (3%). In the 38 quickest of 64 cases that were repeated whole, r²SCAN+rVV10's values differed by a median 0.013 eV (1%). But three of those searches ended with another path or site, and had values up to fourfold, or 1.5 eV, apart. RPBE has no dispersion term, so can put a state that dispersion binds, as it does a large adsorbed molecule, far too high. The methods' agreement is therefore also counted without it."], "members": [{"member": "AlN, at a surface Al atom", "note": "Its own record lists a doubt. It counts from the gas bound at another site.", "r²SCAN+rVV10": 1.4, "HSE06-D3(BJ)": 1.46, "rev-vdW-DF2": 1.35, "RPBE": 1.16}, {"member": "GaN, at a surface Ga atom", "r²SCAN+rVV10": 1.7, "HSE06-D3(BJ)": 1.79, "rev-vdW-DF2": 1.59, "RPBE": 1.6}], "agreement": {"margin": 0.03, "all methods but RPBE": {"on_each_member's_sign": {"agree": 2, "disagree": 0}, "on_each_pair's_order": {"agree": 1, "disagree": 0}}, "all methods": {"on_each_member's_sign": {"agree": 2, "disagree": 0}, "on_each_pair's_order": {"agree": 1, "disagree": 0}}, "HSE06-D3(BJ) against r²SCAN+rVV10": {"on_each_member's_sign": {"agree": 2, "disagree": 0}, "on_each_pair's_order": {"agree": 1, "disagree": 0}, "mean_difference": 0.075, "mean_absolute_difference_as_percent_of_the_mean_size": 4.8, "mean_absolute_difference_in_changes_between_members_as_percent_of_their_mean_size": 10.0}, "rev-vdW-DF2 against r²SCAN+rVV10": {"on_each_member's_sign": {"agree": 2, "disagree": 0}, "on_each_pair's_order": {"agree": 1, "disagree": 0}, "mean_difference": -0.08, "mean_absolute_difference_as_percent_of_the_mean_size": 5.2, "mean_absolute_difference_in_changes_between_members_as_percent_of_their_mean_size": 20.0}, "RPBE against r²SCAN+rVV10": {"on_each_member's_sign": {"agree": 2, "disagree": 0}, "on_each_pair's_order": {"agree": 1, "disagree": 0}, "mean_difference": -0.17, "mean_absolute_difference_as_percent_of_the_mean_size": 11.0, "mean_absolute_difference_in_changes_between_members_as_percent_of_their_mean_size": 46.7}}}, {"quantity": "the saddle's energy from the gas, in eV", "methods_and_checks": ["Plane-wave PAW DFT on slabs in VASP 6.6.1, with no zero-point terms. A learned potential proposed the structures, r²SCAN+rVV10 converged them, and any other method is a single point on those. This sort of step hasn't been checked against measurements. Where 17 of our saddles' energies from the gas were set against experiments, mostly for small molecules on silicon and metals, r²SCAN+rVV10 was off by 0.38 eV on average (70% of their mean size), and too low in 16. On the same structures the error was 0.30 eV (55%) in rev-vdW-DF2, 0.28 eV (51%) in RPBE. These checks, and any counts of repeated searches, are from calculations in our DFT code, another code. On our DFT code's structures for 81 cases, VASP's barriers and energies differed from that code's by a mean 0.016 eV in r²SCAN+rVV10 (1.4% of their mean size), by 0.009 eV or less in HSE06-D3(BJ) and RPBE (under 1%), and by 0.031 eV in rev-vdW-DF2 (3%). In the 38 quickest of 64 cases that were repeated whole, r²SCAN+rVV10's values differed by a median 0.013 eV (1%). But three of those searches ended with another path or site, and had values up to fourfold, or 1.5 eV, apart. RPBE has no dispersion term, so can put a state that dispersion binds, as it does a large adsorbed molecule, far too high. The methods' agreement is therefore also counted without it."], "members": [{"member": "AlN, at a surface Al atom", "note": "Its own record lists a doubt.", "r²SCAN+rVV10": -1.09, "HSE06-D3(BJ)": -0.96, "rev-vdW-DF2": -1.0, "RPBE": -0.3}, {"member": "GaN, at a surface Ga atom", "r²SCAN+rVV10": -0.36, "HSE06-D3(BJ)": -0.24, "rev-vdW-DF2": -0.29, "RPBE": 0.41}], "agreement": {"margin": 0.03, "all methods but RPBE": {"on_each_member's_sign": {"agree": 2, "disagree": 0}, "on_each_pair's_order": {"agree": 1, "disagree": 0}}, "all methods": {"on_each_member's_sign": {"agree": 1, "disagree": 1}, "on_each_pair's_order": {"agree": 1, "disagree": 0}}, "HSE06-D3(BJ) against r²SCAN+rVV10": {"on_each_member's_sign": {"agree": 2, "disagree": 0}, "on_each_pair's_order": {"agree": 1, "disagree": 0}, "mean_difference": 0.125, "mean_absolute_difference_as_percent_of_the_mean_size": 17.2, "mean_absolute_difference_in_changes_between_members_as_percent_of_their_mean_size": 1.4}, "rev-vdW-DF2 against r²SCAN+rVV10": {"on_each_member's_sign": {"agree": 2, "disagree": 0}, "on_each_pair's_order": {"agree": 1, "disagree": 0}, "mean_difference": 0.08, "mean_absolute_difference_as_percent_of_the_mean_size": 11.0, "mean_absolute_difference_in_changes_between_members_as_percent_of_their_mean_size": 2.7}, "RPBE against r²SCAN+rVV10": {"on_each_member's_sign": {"agree": 1, "disagree": 1}, "on_each_pair's_order": {"agree": 1, "disagree": 0}, "mean_difference": 0.78, "mean_absolute_difference_as_percent_of_the_mean_size": 107.6, "mean_absolute_difference_in_changes_between_members_as_percent_of_their_mean_size": 2.7}}}, {"quantity": "the adsorption energy, in eV", "methods_and_checks": ["Plane-wave PAW DFT on slabs in VASP 6.6.1, with no zero-point terms. A learned potential proposed the structures, r²SCAN+rVV10 converged them, and any other method is a single point on those. This sort of step hasn't been checked against measurements. Where 17 of our saddles' energies from the gas were set against experiments, mostly for small molecules on silicon and metals, r²SCAN+rVV10 was off by 0.38 eV on average (70% of their mean size), and too low in 16. On the same structures the error was 0.30 eV (55%) in rev-vdW-DF2, 0.28 eV (51%) in RPBE. These checks, and any counts of repeated searches, are from calculations in our DFT code, another code. On our DFT code's structures for 81 cases, VASP's barriers and energies differed from that code's by a mean 0.016 eV in r²SCAN+rVV10 (1.4% of their mean size), by 0.009 eV or less in HSE06-D3(BJ) and RPBE (under 1%), and by 0.031 eV in rev-vdW-DF2 (3%). In the 38 quickest of 64 cases that were repeated whole, r²SCAN+rVV10's values differed by a median 0.013 eV (1%). But three of those searches ended with another path or site, and had values up to fourfold, or 1.5 eV, apart. RPBE has no dispersion term, so can put a state that dispersion binds, as it does a large adsorbed molecule, far too high. The methods' agreement is therefore also counted without it."], "members": [{"member": "AlN, at a surface Al atom", "note": "Its own record lists a doubt.", "r²SCAN+rVV10": -2.48, "HSE06-D3(BJ)": -2.42, "rev-vdW-DF2": -2.35, "RPBE": -1.46}, {"member": "GaN, at a surface Ga atom", "r²SCAN+rVV10": -2.06, "HSE06-D3(BJ)": -2.02, "rev-vdW-DF2": -1.88, "RPBE": -1.18}], "agreement": {"margin": 0.03, "all methods but RPBE": {"on_each_member's_sign": {"agree": 2, "disagree": 0}, "on_each_pair's_order": {"agree": 1, "disagree": 0}}, "all methods": {"on_each_member's_sign": {"agree": 2, "disagree": 0}, "on_each_pair's_order": {"agree": 1, "disagree": 0}}, "HSE06-D3(BJ) against r²SCAN+rVV10": {"on_each_member's_sign": {"agree": 2, "disagree": 0}, "on_each_pair's_order": {"agree": 1, "disagree": 0}, "mean_difference": 0.05, "mean_absolute_difference_as_percent_of_the_mean_size": 2.2, "mean_absolute_difference_in_changes_between_members_as_percent_of_their_mean_size": 4.8}, "rev-vdW-DF2 against r²SCAN+rVV10": {"on_each_member's_sign": {"agree": 2, "disagree": 0}, "on_each_pair's_order": {"agree": 1, "disagree": 0}, "mean_difference": 0.155, "mean_absolute_difference_as_percent_of_the_mean_size": 6.8, "mean_absolute_difference_in_changes_between_members_as_percent_of_their_mean_size": 11.9}, "RPBE against r²SCAN+rVV10": {"on_each_member's_sign": {"agree": 2, "disagree": 0}, "on_each_pair's_order": {"agree": 1, "disagree": 0}, "mean_difference": 0.95, "mean_absolute_difference_as_percent_of_the_mean_size": 41.9, "mean_absolute_difference_in_changes_between_members_as_percent_of_their_mean_size": 33.3}}}, {"quantity": "the reaction energy, in eV", "methods_and_checks": ["Plane-wave PAW DFT on slabs in VASP 6.6.1, with no zero-point terms. A learned potential proposed the structures, r²SCAN+rVV10 converged them, and any other method is a single point on those. This sort of step hasn't been checked against measurements. Where 17 of our saddles' energies from the gas were set against experiments, mostly for small molecules on silicon and metals, r²SCAN+rVV10 was off by 0.38 eV on average (70% of their mean size), and too low in 16. On the same structures the error was 0.30 eV (55%) in rev-vdW-DF2, 0.28 eV (51%) in RPBE. These checks, and any counts of repeated searches, are from calculations in our DFT code, another code. On our DFT code's structures for 81 cases, VASP's barriers and energies differed from that code's by a mean 0.016 eV in r²SCAN+rVV10 (1.4% of their mean size), by 0.009 eV or less in HSE06-D3(BJ) and RPBE (under 1%), and by 0.031 eV in rev-vdW-DF2 (3%). In the 38 quickest of 64 cases that were repeated whole, r²SCAN+rVV10's values differed by a median 0.013 eV (1%). But three of those searches ended with another path or site, and had values up to fourfold, or 1.5 eV, apart. RPBE has no dispersion term, so can put a state that dispersion binds, as it does a large adsorbed molecule, far too high. The methods' agreement is therefore also counted without it."], "members": [{"member": "AlN, at a surface Al atom", "note": "Its own record lists a doubt.", "r²SCAN+rVV10": -1.65, "HSE06-D3(BJ)": -1.51, "rev-vdW-DF2": -1.6, "RPBE": -0.92}, {"member": "GaN, at a surface Ga atom", "r²SCAN+rVV10": -0.89, "HSE06-D3(BJ)": -0.73, "rev-vdW-DF2": -0.84, "RPBE": -0.16}], "agreement": {"margin": 0.03, "all methods but RPBE": {"on_each_member's_sign": {"agree": 2, "disagree": 0}, "on_each_pair's_order": {"agree": 1, "disagree": 0}}, "all methods": {"on_each_member's_sign": {"agree": 2, "disagree": 0}, "on_each_pair's_order": {"agree": 1, "disagree": 0}}, "HSE06-D3(BJ) against r²SCAN+rVV10": {"on_each_member's_sign": {"agree": 2, "disagree": 0}, "on_each_pair's_order": {"agree": 1, "disagree": 0}, "mean_difference": 0.15, "mean_absolute_difference_as_percent_of_the_mean_size": 11.8, "mean_absolute_difference_in_changes_between_members_as_percent_of_their_mean_size": 2.6}, "rev-vdW-DF2 against r²SCAN+rVV10": {"on_each_member's_sign": {"agree": 2, "disagree": 0}, "on_each_pair's_order": {"agree": 1, "disagree": 0}, "mean_difference": 0.05, "mean_absolute_difference_as_percent_of_the_mean_size": 3.9, "mean_absolute_difference_in_changes_between_members_as_percent_of_their_mean_size": 0.0}, "RPBE against r²SCAN+rVV10": {"on_each_member's_sign": {"agree": 2, "disagree": 0}, "on_each_pair's_order": {"agree": 1, "disagree": 0}, "mean_difference": 0.73, "mean_absolute_difference_as_percent_of_the_mean_size": 57.5, "mean_absolute_difference_in_changes_between_members_as_percent_of_their_mean_size": 0.0}}}]}